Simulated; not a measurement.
{"formula": "CuAuSeS3", "space_group": "P2_1/m", "property": "dielectric response", "method": {"name": "r²SCAN perturbation theory, at 0 K", "program": "dft", "known_error": "In our tests against measurements, in r²SCAN, electronic permittivities over 5, in transition metals' compounds, were typically 16% too high (12 crystals), and static ones under 20 in those compounds were 13% off (10, mostly measured at room temperature)."}, "notes": ["In our tests on crystals that have gaps under 1.5 eV and no Pb or Bi, the electronic permittivity was up to 40% off.", "Our six compounds of Cu had electronic permittivities 15 to 38% too high.", "The indices and the reflectance, at normal incidence, hold well below the gap and above the vibrations, and the polarisability is by Clausius and Mossotti's relation. A single permittivity is a mean over directions, and the single index and the reflectance follow from the mean electronic permittivity. The principal indices are listed lowest first, and the birefringence is their spread.", "Tensors have x along a and y in the plane of a and b, and a Born tensor is that of the atom at its site's listed position, with a row for each direction of the field. An element's sites are numbered in the structure's order.", "The listed frequencies are harmonic, at Γ and transverse, with each degenerate set given once. Stability away from Γ wasn't calculated.", "The values leave out spin–orbit coupling.", "The remaining notes are on the crystal's structure and ground state.", "r²SCAN puts Cu's and Ag's filled d levels too high, so such a compound's gap is typically 0.6 to 1.1 eV too narrow, and can close."], "caution": "Some of these results are doubtful; see the notes after them.", "structure": {"cell": {"a": 4.621, "b": 6.937, "c": 7.746, "beta": 96.67}, "sites": [["Cu", "2e", 0.4333, 0.25, 0.3497], ["Au", "2a", 0, 0, 0], ["Se", "2e", 0.6463, 0.25, 0.0762], ["S", "2e", 0.5919, 0.25, 0.6392], ["S", "4f", 0.1271, 0.5137, 0.3071]], "relaxed_in": "r²SCAN", "starting_structure": "a calculated one from the Open Quantum Materials Database"}, "values": {"static_permittivity": 13.3, "electronic_permittivity": 12.4, "ionic_permittivity": 0.88, "refractive_index": 3.52, "principal_refractive_indices": [3.047, 3.692, 3.772], "birefringence": 0.726, "reflectance_below_the_gap": 0.311, "electronic_polarisability_Å3_per_formula_unit": 23.3, "static_permittivity_tensor": [[10.2, 0, 1.6], [0, 15.5, 0], [1.6, 0, 14.1]], "electronic_permittivity_tensor": [[9.77, 0, 1.48], [0, 13.6, 0], [1.48, 0, 13.7]], "born_charges_e": [{"site": "Cu", "mean": 0.47, "tensor": [[0.38, 0, 0.12], [0, 0.77, 0], [-0.03, 0, 0.26]]}, {"site": "Au", "mean": 0.5, "tensor": [[0.3, 0.06, 0.49], [0.04, 0.19, 0.22], [-0.01, 0.59, 1.0]]}, {"site": "Se", "mean": -0.71, "tensor": [[-0.8, 0, -0.07], [0, -1.53, 0], [0.03, 0, 0.2]]}, {"site": "S1", "mean": 0.22, "tensor": [[-0.38, 0, -0.12], [0, 0.77, 0], [-0.26, 0, 0.27]]}, {"site": "S2", "mean": -0.24, "tensor": [[0.25, 0.65, -0.21], [0.82, -0.1, -0.3], [0.14, 0.34, -0.87]]}], "infrared_active_frequencies_cm-1": [74, 83, 85, 97, 99, 119, 140, 150, 165, 209, 230, 236, 253, 287, 313, 334, 394, 442], "permittivity_that_each_adds": [0.0, 0.06, 0.0, 0.21, 0.04, 0.01, 0.0, 0.25, 0.01, 0.14, 0.01, 0.02, 0.02, 0.02, 0.0, 0.07, 0.0, 0.01], "other_optical_frequencies_cm-1": [70, 84, 90, 129, 129, 149, 179, 198, 215, 258, 275, 296, 316, 387, 429], "highest_polar_longitudinal_frequency_cm-1": 443}, "ground_state": {"method": "r²SCAN", "program": "dft", "energy_above_hull_meV_per_atom": 47, "magnetic_order": "none"}, "notes_on_the_results": {"notes": ["The k-mesh may be coarse for the vibrations. It wasn't refined further, since a small error in their forces would change the static permittivity by under 4%.", "The least direct gap is only 0.97 eV in r²SCAN, whose gaps are usually too narrow, so the electronic permittivity and the figures that grow with it may be too large. In our tests r²SCAN's ε∞ was 7% above measurement in GaAs, but 29% in Cu₂O, whose band edge has d states.", "Of the 0.88 that the ions add to the mean permittivity, 0.25 comes from the vibration at 150 cm⁻¹ (kinetic energy 76% S and 13% Cu), 0.21 from that at 97 cm⁻¹ (56% Cu, 23% Au and 12% S) and 0.14 from that at 209 cm⁻¹ (42% S, 25% Au, 22% Se and 11% Cu). The polar vibrations' mean frequency, weighted by what each adds and taken over inverse squares, is 128 cm⁻¹.", "The lowest optical vibration's kinetic energy is 45% Se, 31% S and 24% Cu, and the highest one's 100% S.", "The structure's symmetry forbids piezoelectricity."]}, "run_times": {"this_property": ["r²SCAN DFPT Γ-point phonons, permittivity and Born charges with their ground state (12 atoms, 90 k-points, further k-points of its own for the field's response): 3.1 min on 16 vCPUs (Intel Xeon)."]}}